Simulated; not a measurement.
{"series": "Capture at the levels of Te_O in wurtzite ZnO", "what_changes": "the charge", "about": "These values are gathered from the members' own records, and the series may have further members that aren't given here. A pair of members is compared in the methods that have both. The methods disagree on it if two put it in opposite orders, each by more than any stated margin, and it's otherwise too close to tell if one is within that margin. Signs are counted likewise. A percentage is null where the mean size is within the margin. Agreement between methods doesn't show that they're right.", "quantities": [{"quantity": "the level above the valence band, in eV", "methods_and_checks": ["DFT, in supercells of 120 to 224 sites, with the screened hybrid HSE06, r²SCAN with 1/ε∞ of exact exchange (DD-r²SCAN), the middle-range hybrid HISS and plain r²SCAN. Each has its own band edges and its own curves, along the line between the two charges' minima. A small v is a vacancy. HSE06's levels passed their lab check, missing 55 measured ones, mostly in Si, Ge and GaN, by 0.13 eV on average (10% of the gap), while HISS's and r²SCAN's failed it. HSE06's differences within a host missed by 0.14 eV, nearly their own mean size, its only three in oxides were about 0.4 eV too shallow, and no gate oxide or silicon nitride was checked."], "members": [{"member": "(+4/+3)", "note": "+3 is never the stable charge. Its own record has further notes. It's outside the gap in r²SCAN. The search for starts, in HSE06 or r²SCAN, met a state well under its own lowest Te_O(+4), at this charge or another, in which the host had rearranged further or another defect had formed. That state wasn't taken as a start.", "DD-r²SCAN": 0.8, "HISS": 0.95, "r²SCAN": -0.6}, {"member": "(+2/+1)", "note": "Its own record has further notes. It's outside the gap in r²SCAN.", "HSE06": 0.79, "DD-r²SCAN": 1.08, "HISS": 1.25, "r²SCAN": -0.28}, {"member": "(+1/0)", "HSE06": 0.87, "DD-r²SCAN": 1.29, "HISS": 1.29, "r²SCAN": 0.17}]}, {"quantity": "the mean of the two charges' relaxation energies, in eV", "methods_and_checks": ["DFT, in supercells of 120 to 224 sites, with the screened hybrid HSE06, r²SCAN with 1/ε∞ of exact exchange (DD-r²SCAN), the middle-range hybrid HISS and plain r²SCAN. Each has its own band edges and its own curves, along the line between the two charges' minima. A small v is a vacancy. These missed their lab check: 20 in HSE06, mostly in GaN, were too large by 0.17 eV on average (53% of their mean), as an offset and not a factor, though changes within a host were good to 28%."], "members": [{"member": "(+4/+3)", "note": "+3 is never the stable charge. Its own record has further notes. r²SCAN's rests on an extended curve.", "HSE06": 1.53, "DD-r²SCAN": 1.65, "HISS": 1.81}, {"member": "(+2/+1)", "note": "Its own record has further notes. HSE06's and r²SCAN's rest on an extended curve.", "HSE06": 1.6, "DD-r²SCAN": 1.72, "HISS": 1.88, "r²SCAN": 1.14}, {"member": "(+1/0)", "note": "r²SCAN's rests on an extended curve.", "HSE06": 0.61, "DD-r²SCAN": 0.65, "HISS": 0.71, "r²SCAN": 0.46}]}, {"quantity": "the classical barrier to capturing an electron, in eV, where the level is in the gap and the curves give one under 2.5", "methods_and_checks": ["DFT, in supercells of 120 to 224 sites, with the screened hybrid HSE06, r²SCAN with 1/ε∞ of exact exchange (DD-r²SCAN), the middle-range hybrid HISS and plain r²SCAN. Each has its own band edges and its own curves, along the line between the two charges' minima. A small v is a vacancy. These missed their lab check: half of 16 in HSE06 were 0.12 to 2.3 eV where the measured activation energy is under 0.09, so a high one doesn't show that the real capture is slow."], "members": [{"member": "(+4/+3)", "note": "+3 is never the stable charge. Its own record has further notes. HSE06's and DD-r²SCAN's rest on an extended curve."}, {"member": "(+2/+1)", "note": "Its own record has further notes. HSE06's and DD-r²SCAN's rest on an extended curve.", "HSE06": 0.0, "DD-r²SCAN": 0.03, "HISS": 0.0}, {"member": "(+1/0)"}]}, {"quantity": "the classical barrier to capturing a hole, in eV, where the level is in the gap and the curves give one under 2.5", "methods_and_checks": ["DFT, in supercells of 120 to 224 sites, with the screened hybrid HSE06, r²SCAN with 1/ε∞ of exact exchange (DD-r²SCAN), the middle-range hybrid HISS and plain r²SCAN. Each has its own band edges and its own curves, along the line between the two charges' minima. A small v is a vacancy. These missed their lab check: half of 16 in HSE06 were 0.12 to 2.3 eV where the measured activation energy is under 0.09, so a high one doesn't show that the real capture is slow."], "members": [{"member": "(+4/+3)", "note": "+3 is never the stable charge. Its own record has further notes."}, {"member": "(+2/+1)", "note": "Its own record has further notes."}, {"member": "(+1/0)", "note": "HSE06's, DD-r²SCAN's and HISS's rest on an extended curve.", "HSE06": 0.04, "r²SCAN": 0.04}]}]}